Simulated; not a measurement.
{"formula": "Dy3Sc2S7", "space_group": "C2/m", "property": "electric field gradients and quadrupole couplings", "method": {"name": "r²SCAN", "program": "our DFT code", "known_error": "In our tests on 74 crystals, 83 quadrupole couplings of various elements lay typically 10% from the measured ones, and within 25% four times in five, though small ones can be far off."}, "notes": ["The gradients are for atoms at rest. Vzz is the tensor's principal value of largest size. A coupling is the size of eQVzz/h, for the isotope's tabulated quadrupole moment Q (Stone, IAEA, INDC(NDS)-0833, 2021). A site's number counts its element's sites in the structure's order.", "In our tests on five metals of lanthanides with 4f in the core, each relaxed in both codes, our DFT code's and VASP's gradients at atoms other than the lanthanide and Pt differed by up to a quarter, and small ones and their asymmetries by more.", "Any hyperfine field from the 4f moments of Dy is left out.", "The remaining notes are on the crystal's structure and ground state.", "A real form can lie above another if it is made at high pressure or temperature. DFT can also misrank two forms, as r²SCAN puts rutile above anatase, and hcp Co above bcc.", "Dy is calculated as trivalent, with its 4f electrons held in the core, so their moment and levels are left out. Its PAW file is pslibrary's, regenerated with an added f projector that was set by agreement with VASP."], "caution": "Some of these results are doubtful; see the notes after them.", "structure": {"cell": {"a": 12.402, "b": 3.732, "c": 11.359, "beta": 105.11}, "sites": [["Dy", "2a", 0, 0, 0], ["Dy", "4i", 0.3034, 0, 0.201], ["Sc", "4i", 0.111, 0, 0.4289], ["S", "2d", 0, 0.5, 0.5], ["S", "4i", 0.033, 0, 0.7766], ["S", "4i", 0.2635, 0, 0.6381], ["S", "4i", 0.3379, 0, 0.9463]], "relaxed_in": "r²SCAN", "starting_structure": "a calculated one from the Materials Project"}, "values": {"sites": {"Dy1": {"Vzz_1e21_V_per_m2": null}, "Dy2": {"Vzz_1e21_V_per_m2": null}, "Sc": {"Vzz_1e21_V_per_m2": -0.49, "asymmetry": 0.02, "Vzz_axis": "at 17° to its shortest bond (to S)", "isotope": "45Sc", "quadrupole_coupling_size_MHz": 2.63, "highest_NQR_line_MHz": 0.563}, "S1": {"Vzz_1e21_V_per_m2": -1.69, "asymmetry": 0.37, "isotope": "33S", "quadrupole_coupling_size_MHz": 2.83, "highest_NQR_line_MHz": 1.45}, "S2": {"Vzz_1e21_V_per_m2": 2.18, "asymmetry": 0.45, "isotope": "33S", "quadrupole_coupling_size_MHz": 3.67, "highest_NQR_line_MHz": 1.89}, "S3": {"Vzz_1e21_V_per_m2": -2.33, "asymmetry": 0.19, "isotope": "33S", "quadrupole_coupling_size_MHz": 3.91, "highest_NQR_line_MHz": 1.97}, "S4": {"Vzz_1e21_V_per_m2": -1.63, "asymmetry": 0.52, "isotope": "33S", "quadrupole_coupling_size_MHz": 2.74, "highest_NQR_line_MHz": 1.43}}}, "ground_state": {"method": "r²SCAN", "program": "our DFT code", "energy_above_hull_meV_per_atom": 7, "magnetic_order_without_4f_moments": "none"}, "notes_on_the_results": {"notes": ["In 10²¹ V/m², Vzz comes out as −3.04 (asymmetry 0.25) at Dy1 and +12.4 (asymmetry 0.88) at Dy2. That isn't given as a value, since the 4f electrons are frozen as a round shell, which leaves out their own gradient.", "At S1, S2, S3 and S4, a coarser mesh of k-points may change the gradient by up to a quarter, or by 0.04 × 10²¹ V/m² where it is small.", "Where the asymmetry is near 1, Vzz's sign and axis say little.", "The remaining notes are on the crystal's structure and ground state.", "Another structure of this formula, one built by analogy with a form of Ho₃Sc₂S₇, in space group Cm, lies 7 meV per atom below the crystal."]}, "run_times": {"this_property": ["Our DFT code, r²SCAN single point with electric field gradients, 2 runs (12 atoms): 13 s (432 k-points) and 17 s (800 k-points) on 16 vCPUs (AMD EPYC)."]}}